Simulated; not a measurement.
{"formula": "Cu4O(PO4)2", "space_group": "P-1", "property": "orbital make-up of the electronic states", "method": {"name": "r²SCAN+U (U = 3 eV on Cu), with Löwdin's projections of the states", "program": "our DFT code", "known_error": "In our tests on eleven compounds of Cr to Ni, VASP's U, which acts on other orbitals than our DFT code's, gave the d states 1 to 9 points more of the valence edge, in one made the lowest empty state another band's, and moved the d states' centre up by up to 0.4 eV and the anion's p down by up to 0.6 in the five where those were compared, while another choice of orbitals often changes a share by 10 to 60% of itself."}, "notes": ["Our DFT code projects the states on free atoms' orbitals, made orthogonal by Löwdin's method, and our own script averages over energy, so counts and shares are approximate.", "A shell's centre is the mean energy of the middle 80% of its filled states, over all its element's atoms, and its marks are the means around their 10% and 90% points. Its count includes its share of the bonds, so a formally empty shell has one too.", "What a shell has below the lowest energy that is counted, as in the 2s bands of N, O and F, is left out, so its count can be short.", "Energies are from the valence-band top, and states are counted down to −12 eV. A shell may have gaps between its marks, so its centre is a mean and needn't be a level. Weight in a distant band can pull a mark far out, and the centre too.", "The U lowers the filled states of the shell that it acts on and raises the empty ones, so these figures depend on its size.", "The shares of the highest filled and the lowest empty state are means over any states that are degenerate with them. Those within 0.3 eV can differ, since a flatter band nearby can outweigh that state.", "The rest of the states lies in shells that aren't named, such as most elements' outer s, or in no orbital, as between the atoms. Most metals' empty p shells aren't projected on, so their neighbours' counts and shares take in part of that weight.", "The remaining notes are on the crystal's structure and ground state.", "In our tests on ten oxides and oxychlorides of divalent Cu, the gap in r²SCAN with a U missed measured ones by 0.4 eV on average, and was from 1.0 too narrow to 0.4 too wide.", "r²SCAN+U can choose the wrong magnetic order, or give one to a crystal that really has none."], "caution": "The crystal's structure or ground state is in some doubt; see the notes after the results.", "values": {"filled_shells": {"Cu 3d": {"electrons_per_atom": 9.2, "centre_eV": -3.19, "lower_mark_eV": -5.5, "upper_mark_eV": -1.3}, "P 3p": {"electrons_per_atom": 1.0, "centre_eV": -5.56, "lower_mark_eV": -7.0, "upper_mark_eV": -2.3}, "O 2p": {"electrons_per_atom": 5.1, "centre_eV": -3.32, "lower_mark_eV": -7.0, "upper_mark_eV": -0.7}}, "shares_within_0.3_eV_of_the_valence_band_top_percent": {"O 2p": 74, "Cu 3d": 23, "the rest": 3}, "shares_within_0.3_eV_of_the_conduction_band_bottom_percent": {"Cu 3d": 70, "O 2p": 23, "P 3p": 1, "the rest": 7}, "shares_of_the_highest_filled_state_percent": {"O 2p": 74, "Cu 3d": 23, "the rest": 3}, "shares_of_the_lowest_empty_state_percent": {"Cu 3d": 72, "O 2p": 18, "P 3p": 1, "the rest": 9}}, "structure": {"cell": {"a": 6.261, "b": 7.561, "c": 8.04, "alpha": 99.51, "beta": 112.22, "gamma": 98.36}, "sites": [["Cu", "2i", 0.0862, 0.3798, 0.2387], ["Cu", "2i", 0.151, 0.882, 0.5873], ["Cu", "2i", 0.347, 0.828, 0.0646], ["Cu", "2i", 0.3936, 0.6109, 0.7625], ["P", "2i", 0.1253, 0.2395, 0.8474], ["P", "2i", 0.4983, 0.2839, 0.5779], ["O", "2i", 0.0121, 0.0855, 0.6658], ["O", "2i", 0.0227, 0.774, 0.0382], ["O", "2i", 0.1463, 0.43, 0.8046], ["O", "2i", 0.2054, 0.7772, 0.798], ["O", "2i", 0.2466, 0.2941, 0.4632], ["O", "2i", 0.3502, 0.7194, 0.5356], ["O", "2i", 0.3697, 0.2108, 0.9705], ["O", "2i", 0.3819, 0.5325, 0.2621], ["O", "2i", 0.4966, 0.8775, 0.3294]], "relaxed_in": "r²SCAN+U (U = 3 eV on Cu)", "starting_structure": "a measured one from the Crystallography Open Database"}, "ground_state": {"method": "r²SCAN+U", "program": "our DFT code", "energy_above_hull_meV_per_atom": 6, "magnetic_order": "antiferromagnetic"}, "notes_on_the_results": {"notes": ["The remaining notes are on the crystal's structure and ground state.", "The electrons with a U may settle in several states, and this is the lowest that a search found in this cell."]}, "run_times": {"this_property": ["Our DFT code, r²SCAN+U single point with density of states (60 atoms, 48 k-points, 320-point k-mesh for the density of states, spin-polarised): 14 min on 16 vCPUs (AMD EPYC)."]}}